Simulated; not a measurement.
{"formula": "C30H38N4O6S2", "space_group": "P-1", "property": "Bader charges", "method": {"name": "r²SCAN+rVV10, with Bader's analysis of the density", "program": "our DFT code", "known_error": "In our tests on over 100 crystals, our DFT code's and VASP's mean charges of an element differed by 0.01 e in the median, and by about 0.3 e at most, in perchlorates, where our DFT code's match a calculation with all the electrons."}, "notes": ["Sites are numbered by element in the order of the structure's list, and are given only where an element's atoms differ by 0.05 e or more.", "A Bader charge is not an oxidation state: in a salt it's usually smaller, and in an alloy it also counts how the atoms share the space.", "Our own script averages the atoms' charges, and gives any maximum of the density on a bond between two like atoms of a non-metal or metalloid to those atoms.", "The remaining notes are on the crystal's structure and ground state.", "In a crystal of molecules, the gap in r²SCAN+rVV10 was typically 35 to 45% narrower than by G₀W₀ in our tests."], "structure": {"cell": {"a": 5.577, "b": 9.51, "c": 14.239, "alpha": 101.58, "beta": 98.08, "gamma": 98.69}, "sites": [["C", "2i", 0.002, 0.3303, 0.212], ["C", "2i", 0.0217, 0.4491, 0.2897], ["C", "2i", 0.033, 0.5118, 0.9518], ["C", "2i", 0.0497, 0.8265, 0.4537], ["C", "2i", 0.0851, 0.8816, 0.2964], ["C", "2i", 0.1667, 0.8288, 0.5554], ["C", "2i", 0.1886, 0.8843, 0.3913], ["C", "2i", 0.1632, 0.1788, 0.7371], ["C", "2i", 0.1883, 0.2448, 0.2105], ["C", "2i", 0.2093, 0.7037, 0.8712], ["C", "2i", 0.1984, 0.2346, 0.5819], ["C", "2i", 0.2218, 0.4863, 0.3658], ["C", "2i", 0.3056, 0.2376, 0.6767], ["C", "2i", 0.3905, 0.2837, 0.2873], ["C", "2i", 0.407, 0.4031, 0.3634], ["H", "2i", 0.0032, 0.7311, 0.9855], ["H", "2i", 0.0139, 0.0695, 0.1015], ["H", "2i", 0.1622, 0.9318, 0.6051], ["H", "2i", 0.0715, 0.741, 0.5831], ["H", "2i", 0.1226, 0.4861, 0.7099], ["H", "2i", 0.1774, 0.4523, 0.9314], ["H", "2i", 0.1276, 0.5223, 0.1064], ["H", "2i", 0.1964, 0.9241, 0.2482], ["H", "2i", 0.233, 0.5797, 0.4251], ["H", "2i", 0.2827, 0.6978, 0.0186], ["H", "2i", 0.2965, 0.819, 0.8906], ["H", "2i", 0.3076, 0.0672, 0.1413], ["H", "2i", 0.3078, 0.2822, 0.5348], ["H", "2i", 0.36, 0.8187, 0.5586], ["H", "2i", 0.3827, 0.9299, 0.4171], ["H", "2i", 0.3499, 0.639, 0.8545], ["H", "2i", 0.4973, 0.2873, 0.7039], ["H", "2i", 0.4327, 0.5681, 0.5789], ["H", "2i", 0.4659, 0.7816, 0.7145], ["O", "2i", 0.1016, 0.1659, 0.9119], ["O", "2i", 0.4127, 0.0421, 0.8458], ["O", "2i", 0.4851, 0.3085, 0.8919], ["N", "2i", 0.1301, 0.6692, 0.9621], ["N", "2i", 0.1808, 0.1316, 0.1323], ["S", "2i", 0.3012, 0.1726, 0.8556]], "relaxed_in": "r²SCAN+rVV10", "starting_structure": "a measured one from the Crystallography Open Database"}, "values": {"mean_charges_e": {"C": 0.03, "H": 0.15, "O": -1.42, "N": -1.18, "S": 3.39}, "charges_of_unlike_sites_e": {"C1": -0.02, "C2": -0.05, "C3": 0.29, "C4": -0.01, "C5": -0.03, "C6": -0.03, "C7": -0.04, "C8": -0.21, "C9": 0.45, "C10": 0.26, "C11": -0.04, "C12": -0.04, "C13": -0.03, "C14": -0.04, "C15": -0.05, "H1": 0.51, "H2": 0.44, "H3": 0.05, "H4": 0.04, "H5": 0.06, "H6": 0.09, "H7": 0.09, "H8": 0.1, "H9": 0.04, "H10": 0.52, "H11": 0.09, "H12": 0.46, "H13": 0.05, "H14": 0.01, "H15": 0.05, "H16": 0.06, "H17": 0.09, "H18": 0.04, "H19": 0.06, "N1": -1.12, "N2": -1.25}, "mean_basin_volumes_Å3": {"C": 10.5, "H": 5.7, "O": 18.4, "N": 13.3, "S": 5.2}}, "ground_state": {"method": "r²SCAN+rVV10", "program": "our DFT code", "energy_above_hull_meV_per_atom": 154, "magnetic_order": "none"}, "notes_on_the_results": {"notes": ["The basins leave out 2% of the cell, where the density is under 0.001 electrons per bohr³."]}, "run_times": {"this_property": ["Our DFT code, r²SCAN+rVV10 single point with Bader charges (80 atoms, 60 k-points): 75 s on 16 vCPUs (Intel Xeon)."]}}